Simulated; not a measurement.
{"formula": "Li5RuO6", "space_group": "C2/m", "property": "band gap", "method": {"name": "HSE06, without phonons or spin–orbit coupling", "program": "dft", "known_error": "In our one test on a magnet of a 4d or 5d metal HSE06's gap was about 2 eV wider than the measured one, and in 44 magnetic insulators of 3d metals it missed by 0.7 eV on average."}, "notes": ["The least direct gap is taken within one spin.", "HSE06's band edges were sought on its k-mesh, at points where the ground state's bands lie at or near their edges, and where its own levels pointed to a narrower gap. So a place that symmetry doesn't fix is usually taken from those bands, and is only rough.", "An atomic sphere holds only a third to three quarters of a 4d or 5d ion's spin.", "Coordinates of k are in the reciprocal axes of the conventional cell.", "The remaining notes are on the crystal's structure and ground state.", "Without a U, r²SCAN can turn an insulating oxide or halide with moments into a metal.", "r²SCAN can give a metal moments that are too large, or that the real one lacks, and can choose the wrong order."], "caution": "Some of these results are doubtful; see the notes after them.", "values": {"band_gap_eV": 0.88, "gap_type": "indirect", "valence_top_at": "near k = (0.67, 0, −0.13)", "conduction_bottom_at": "Γ", "least_direct_gap_eV": 1.05, "least_direct_gap_at": "near k = (0.26, 0.95, 0.1)", "sizes_of_the_largest_moments_within_atomic_spheres_μB": {"Ru": 0.53}}, "structure": {"cell": {"a": 4.99, "b": 8.645, "c": 4.954, "beta": 109.77}, "sites": [["Li", "2a", 0, 0, 0], ["Li", "4g", 0, 0.3221, 0], ["Li", "4h", 0, 0.1681, 0.5], ["Ru", "2d", 0, 0.5, 0.5], ["O", "4i", 0.2708, 0, 0.7302], ["O", "8j", 0.2335, 0.345, 0.7359]], "relaxed_in": "r²SCAN", "starting_structure": "a calculated one from the Open Quantum Materials Database"}, "ground_state": {"method": "r²SCAN", "program": "dft", "energy_above_hull_meV_per_atom": 11, "band_gap_eV": 0.0, "magnetic_order": "ferromagnetic"}, "notes_on_the_results": {"notes": ["Both edges belong to the majority spin.", "HSE06 can hold up moments and open a false gap in a compound of a 4d or 5d metal that is really a metal, as many ruthenates and molybdates are.", "The structure was relaxed as a metal's, since r²SCAN leaves it no gap.", "The remaining notes are on the crystal's structure and ground state.", "The ground state leaves out spin–orbit coupling, which is strong on Ru, and can change or remove the moments, and with them the order and any gap."]}, "run_times": {"this_property": ["HSE06 single point with band energies, 5 runs (12 atoms, 180 k-points, spin-polarised): from 34 s (bands at 15 k-points) to 1.9 min (bands at 17 k-points) on 16 vCPUs, summing to 6.3 min.", "PBEsol+U single point, 4 runs (12 atoms, 3×3×3 k-mesh, spin-polarised): 5 to 6 s each on 4 vCPUs (Intel Xeon), summing to 23 s.", "PBEsol+U search for the lowest filling of the orbitals (12 atoms, 3×3×3 k-mesh, spin-polarised, light settings): 16 s on 4 vCPUs (Intel Xeon).", "Together these used 1.7 vCPU-hours."]}}